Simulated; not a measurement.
{"formula": "Rb2WF8", "space_group": "Imm2", "property": "spin–orbit splittings at the band edges", "method": {"name": "r²SCAN with spin–orbit coupling", "program": "dft", "known_error": "In our tests on 11 semiconductors with no atom heavier than tellurium, r²SCAN's split-off energies were typically 5% under the measured ones (in Carrier and Wei, arXiv:cond-mat/0403409), while its gaps are usually too narrow, and its spin splittings have had only one test against measurement (Sakano et al., arXiv:1205.3005)."}, "notes": ["The bands, and so the gap, were made self-consistent with spin–orbit coupling, with no atom moved.", "Coordinates of k are in the reciprocal axes of the conventional cell.", "The remaining notes are on the crystal's structure and ground state.", "The gap of a halide in r²SCAN is typically 25 to 35% too narrow, by our tests."], "caution": "The crystal's structure or ground state is in some doubt; see the notes after the results.", "structure": {"cell": {"a": 6.123, "b": 11.796, "c": 4.984}, "sites": [["Rb", "4d", 0, 0.3067, 0], ["W", "2a", 0, 0, 0.314], ["F", "4c", 0.2394, 0, 0.5575], ["F", "4d", 0, 0.1519, 0.5006], ["F", "8e", 0.1947, 0.0965, 1.1105]], "relaxed_in": "r²SCAN", "starting_structure": "a guess, made by putting other elements into another crystal's structure, and relaxing or resizing it with learned potentials"}, "values": {"r²SCAN_gap_without_the_coupling_eV": 3.89, "r²SCAN_gap_with_the_coupling_eV": 3.87, "valence_top_at": "Γ", "conduction_bottom_at": "near k = (0.04, 1, 0)", "valence_spin_splitting_meV": 0, "valence_spin_splitting_coefficient_α_eV_Å": "under 0.05", "conduction_spin_splitting_meV": 2, "conduction_spin_splitting_coefficient_α_eV_Å": "under 0.05"}, "ground_state": {"method": "r²SCAN", "program": "dft", "energy_above_hull_meV_per_atom": 0, "magnetic_order": "none"}, "notes_on_the_results": {"notes": ["Without the coupling, neither edge is a threefold level that lies clear of the other bands, so no split-off energy is given.", "Spins at the valence edge: the band's two branches lie within 1 meV of each other. Near Γ they have no splitting that is linear in k, or one with a coefficient under 0.05 eV Å.", "Spins at the conduction edge: the band's two branches lie 2.3 meV apart. The edge lies 0.043 Å⁻¹ from the zone-boundary point k = (0, 1, 0), where time reversal makes them meet, and under 1 meV lower than the band there. Near that point they have no splitting that is linear in k, or one with a coefficient under 0.05 eV Å. The fit gives about 0.026, which is too small to be resolved here.", "The remaining notes are on the crystal's structure and ground state.", "The crystal's relaxation moved far from the starting structure."]}, "run_times": {"this_property": ["r²SCAN+SOC single point with band energies (11 atoms, 48 k-points, with a search for the band edges over many further k-points): 28 s on 16 vCPUs (Intel Xeon)."]}}